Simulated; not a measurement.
{"fragment": "AlH3I", "formula": "AlH3I", "face": "D0₂₃-ZrAl₃(110)", "about": "Part of a network of reactions for the thermal atomic layer deposition of ZrAl3 on itself. The slab was cut from the crystal at rev-vdW-DF2's lattice (a = 4.007, c = 17.296 Å), and is 8.6 Å thick, with its lowest 57% of atoms held and Al outermost. In rev-vdW-DF2 it had the lowest surface energy of 26 endings of 5 low-index faces that aren't polar, each in its smallest cell, at chemical potentials midway between those of the film's equilibria with its two neighbouring solids. In rev-vdW-DF2's tests of this slab with Cl, CO and an adatom, a finer k-mesh than the energies' moved an energy of adsorption by up to 0.03 eV (1.9%), a wider cell (where the site was the same) by 0.01 eV (0.7%), and more held layers by 0.05 eV (3.6%), where the percentages are of those energies' mean size. The film is taken to be this form of the crystal, though it may grow in another, or be amorphous.", "method": "Plane-wave PAW DFT. rev-vdW-DF2 made the structures and vibrations, from starts that learned potentials proposed, and r²SCAN+rVV10, optB88-vdW and RPBE are single points on those structures. optB88-vdW is close kin to rev-vdW-DF2, so their agreement shows little, and RPBE has no dispersion, so it binds large fragments too weakly. A star marks what is adsorbed. Each fragment is alone in its cell on a clean face, where a film that grows is crowded and rough. Energies are electronic, with no zero-point energy unless they say so. The slab is Al66Zr18, with its lowest 48 atoms held, in a cell of 1.47 nm² by 25 Å, with a dipole correction. Its k-mesh is 2×2 shifted for structures and 3×3 shifted for energies, which are extrapolated from a Gaussian smearing of 0.2 eV. Each energy had a search for lower electronic states. rev-vdW-DF2's also tested for a magnet, and the other methods have spin only where it found one. Free molecules and solids were relaxed in rev-vdW-DF2 too, in cells and meshes of their own, and each method has one cutoff for them and the slab. Atoms count as bonded within 1.22 times the sum of their covalent radii plus 0.1 Å, and hollows of different stacking aren't told apart. Wavenumbers are with the slab held still, so by the reduced mass the stretch of a bond to one of its atoms is too low, by up to about half where that atom is much the lighter.", "search": "The learned potential PET-MAD relaxed 40 starts, which were made by docking it at random sites. It then tried 16 changes to the lowest. Another learned potential relaxed 96 more starts. DFT relaxed 5 of the proposed structures.", "known_errors": ["Against 9 binding energies of H, O and small molecules on Ru, Rh and Ir, derived from measurements, the mean absolute error was 0.33 eV (29% of the mean size) in rev-vdW-DF2, 0.49 (43%) in r²SCAN+rVV10, 0.33 (29%) in optB88-vdW and 0.29 (25%) in RPBE. In rev-vdW-DF2, all of them were too strong. RPBE's error is mostly that of NH₃ and two alkanes, which it binds too weakly or not at all. In rev-vdW-DF2, 7 differences between them of over 0.2 eV (0.61 on average) were 25% off, and 100% had the right sign. So rev-vdW-DF2 missed our pass mark (0.2 eV and 25%, with differences under 50% off and 85% right in sign). Trends between faces are barely tested. No measured case had a halogen, a precursor or a large ligand, or was on Mo or a compound.", "In all 26 whole reactions that were checked against tabulated enthalpies (of metal halides, carbonyls and RuO₄), all four methods put the way from the gaseous precursor to the film too far uphill, by a mean 1.6 to 1.9 eV a molecule (47% to 57% of the mean size). Their spread doesn't show this error, and how it's shared among the steps is unknown.", "A random 75 early fragments were searched again, about three times as hard and from another seed. In rev-vdW-DF2 that found a state over 0.1 eV lower (3% of a mean formation energy) in 6 of them, by at most 0.8 eV. The larger ones among them had had about 50 to 65 starts on PET-MAD, where later ones have 112."], "first_starts_that_became_something_else_on_PET-MAD": {"AlH2I* + H*": 12, "AlH2* + H* + I*": 2, "AlH3* + I*": 2, "AlHI* + 2 H*": 1}, "formation_energy_eV": {"reaction": "Al(solid) + HI(g) + H2(g) → AlH3I*", "rev-vdW-DF2": -2.44, "r²SCAN+rVV10": -2.62, "optB88-vdW": -2.57, "RPBE": -1.8, "range": "0.82 eV, 35% of their mean size (0.18 eV without RPBE)", "signs": "agree"}, "in_rev-vdW-DF2": {"bonded": "Al to 4 Al and 1 Zr; H to 1 Al (×3); I to 1 Al", "bonds_to_the_slab_Å": {"Al1–Al(s)": [2.71, 2.78, 2.83, 3.03], "Al1–Zr(s)": [2.83], "H2–Al(s)": [1.77], "H3–Al(s)": [1.73], "H4–Al(s)": [1.82], "I5–Al(s)": [2.85]}, "own_bonds_Å": {"Al1–H2": 1.84, "Al1–H3": 1.9, "Al1–H4": 1.77, "Al1–I5": 2.73}, "bader_charge_e": -1.77, "bader_charges_e": {"Al1": 1.38, "H2": -0.82, "H3": -0.81, "H4": -0.81, "I5": -0.7}, "work_function_eV": {"clean": 4.21, "with_it": 4.46}, "d_band_centre_of_the_bonded_atoms_when_clean_eV": 1.24, "largest_move_of_a_slab_atom_Å": 0.23, "wavenumbers_cm-1": "39 49 90 199 213 286 549 632 691 798 907 1007 1193 1210 1336", "poses_and_their_eV_above_it_on_the_structures_mesh": [["Al to 4 Al and 1 Zr; H to 1 Al (×3); I to 1 Al", 0.0], ["Al to 4 Al and 1 Zr; H to 1 Al (×3); I to 1 Al", 0.02], ["Al to 2 Al and 1 Zr; H to 1 Al (×2); H to 1 Al and 1 Zr; I to 1 Al", 0.09], ["Al to 3 Al and 1 Zr; H to 1 Al and 1 Zr; H to 1 Al (×2); I to 1 Al", 0.13], ["Al to 2 Al and 1 Zr; H to 1 Al; H to 1 Al and 1 Zr; I to 2 Al", 0.28]], "structure_Å": "Al1 0.00 0.00 1.23; H2 0.09 -1.82 1.48; H3 -0.13 1.84 1.69; H4 -1.71 0.05 1.71; I5 2.36 -0.01 2.60; Zr(s) 0.05 0.13 -1.60; Al(s) -0.41 2.52 0.13; Al(s) -2.40 0.50 0.09; Al(s) 2.64 -0.38 -0.21; Al(s) 0.54 -2.42 -0.13"}, "run_times": ["a search for a fragment's poses with the learned potential PET-MAD (89 atoms): 224 s on 16 vCPUs (Intel Xeon).", "relaxations with a learned potential, and not DFT (89 atoms): 17 s on one shared H100.", "rev-vdW-DF2 relaxation of a slab, 6 runs (84 to 89 atoms): 34 to 241 s each on 16 vCPUs (AMD EPYC, Intel Xeon).", "rev-vdW-DF2 single point on a slab, with a search for lower electronic states, 4 runs (84 to 89 atoms): 63 to 329 s each on 16 vCPUs (AMD EPYC, Intel Xeon).", "r²SCAN+rVV10 single point on a slab, with a search for lower electronic states, 2 runs (84 to 89 atoms): 99 to 157 s each on 16 vCPUs (AMD EPYC).", "optB88-vdW single point on a slab, with a search for lower electronic states, 2 runs (84 to 89 atoms): 56 to 76 s each on 16 vCPUs (AMD EPYC, Intel Xeon).", "RPBE single point on a slab, with a search for lower electronic states, 2 runs (84 to 89 atoms): 27 to 31 s each on 16 vCPUs (AMD EPYC).", "rev-vdW-DF2 force constants of an adsorbate by finite differences in the DFT code (89 atoms): 302 s on 16 vCPUs (AMD EPYC)."]}